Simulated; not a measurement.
{"series": "on Si(100)-(2×1), with one H on each dimer atom: a precursor of Mo swaps Cl for the hydrogen of Si–H", "what_changes": "the rest of the precursor", "about": "These values are gathered from the members' own records, and the series may have further members that aren't given here. A pair of members is compared in the methods that have both. The methods disagree on it if two put it in opposite orders, each by more than any stated margin, and it's otherwise too close to tell if one is within that margin. Signs are counted likewise. A percentage is null where the mean size is within the margin. Agreement between methods doesn't show that they're right.", "quantities": [{"quantity": "the barrier from the lowest earlier minimum on the surface to the saddle, in eV", "methods_and_checks": ["Plane-wave PAW DFT on slabs in the DFT code, with no zero-point terms. A learned potential proposed the structures, r²SCAN+rVV10 converged them, and any other method is a single point on those. This sort of step hasn't been checked against measurements. Where 17 of our saddles' energies from the gas were set against experiments, mostly for small molecules on silicon and metals, r²SCAN+rVV10 was off by 0.38 eV on average (70% of their mean size), and too low in 16. On the same structures the error was 0.30 eV (55%) in rev-vdW-DF2, 0.28 eV (51%) in RPBE. RPBE has no dispersion term, so can put a state that dispersion binds, as it does a large adsorbed molecule, far too high. The methods' agreement is therefore also counted without it. A value “on a cluster” is a hybrid's on the slab, corrected to the named method on a cluster that is cut from it, and so isn't independent of that hybrid's."], "members": [{"member": "MoCl₅", "r²SCAN+rVV10": 0.69, "CCSD(T) on a cluster": 0.79, "HSE06-D3(BJ)": 0.7, "rev-vdW-DF2": 0.64, "RPBE": 0.6, "ωB97M-V on a cluster": 0.75}, {"member": "MoO₂Cl₂", "r²SCAN+rVV10": 1.01, "CCSD(T) on a cluster": 1.05, "HSE06-D3(BJ)": 0.95, "rev-vdW-DF2": 0.93, "RPBE": 1.11, "ωB97M-V on a cluster": 1.05}], "agreement": {"margin": 0.03, "all methods but CCSD(T) on a cluster and RPBE and ωB97M-V on a cluster": {"on_each_member's_sign": {"agree": 2, "disagree": 0}, "on_each_pair's_order": {"agree": 1, "disagree": 0}}, "all methods": {"on_each_member's_sign": {"agree": 2, "disagree": 0}, "on_each_pair's_order": {"agree": 1, "disagree": 0}}, "HSE06-D3(BJ) against r²SCAN+rVV10": {"on_each_member's_sign": {"agree": 2, "disagree": 0}, "on_each_pair's_order": {"agree": 1, "disagree": 0}, "mean_difference": -0.025, "mean_absolute_difference_as_percent_of_the_mean_size": 4.1, "mean_absolute_difference_in_changes_between_members_as_percent_of_their_mean_size": 21.9}, "rev-vdW-DF2 against r²SCAN+rVV10": {"on_each_member's_sign": {"agree": 2, "disagree": 0}, "on_each_pair's_order": {"agree": 1, "disagree": 0}, "mean_difference": -0.065, "mean_absolute_difference_as_percent_of_the_mean_size": 7.6, "mean_absolute_difference_in_changes_between_members_as_percent_of_their_mean_size": 9.4}, "CCSD(T) on a cluster against r²SCAN+rVV10": {"on_each_member's_sign": {"agree": 2, "disagree": 0}, "on_each_pair's_order": {"agree": 1, "disagree": 0}, "mean_difference": 0.07, "mean_absolute_difference_as_percent_of_the_mean_size": 8.2, "mean_absolute_difference_in_changes_between_members_as_percent_of_their_mean_size": 18.8}, "RPBE against r²SCAN+rVV10": {"on_each_member's_sign": {"agree": 2, "disagree": 0}, "on_each_pair's_order": {"agree": 1, "disagree": 0}, "mean_difference": 0.005, "mean_absolute_difference_as_percent_of_the_mean_size": 11.2, "mean_absolute_difference_in_changes_between_members_as_percent_of_their_mean_size": 59.4}, "ωB97M-V on a cluster against r²SCAN+rVV10": {"on_each_member's_sign": {"agree": 2, "disagree": 0}, "on_each_pair's_order": {"agree": 1, "disagree": 0}, "mean_difference": 0.05, "mean_absolute_difference_as_percent_of_the_mean_size": 5.9, "mean_absolute_difference_in_changes_between_members_as_percent_of_their_mean_size": 6.3}}}, {"quantity": "the largest rise on the whole way from the reactants to the products, any desorption included, in eV", "methods_and_checks": ["Plane-wave PAW DFT on slabs in the DFT code, with no zero-point terms. A learned potential proposed the structures, r²SCAN+rVV10 converged them, and any other method is a single point on those. This sort of step hasn't been checked against measurements. Where 17 of our saddles' energies from the gas were set against experiments, mostly for small molecules on silicon and metals, r²SCAN+rVV10 was off by 0.38 eV on average (70% of their mean size), and too low in 16. On the same structures the error was 0.30 eV (55%) in rev-vdW-DF2, 0.28 eV (51%) in RPBE. RPBE has no dispersion term, so can put a state that dispersion binds, as it does a large adsorbed molecule, far too high. The methods' agreement is therefore also counted without it. A value “on a cluster” is a hybrid's on the slab, corrected to the named method on a cluster that is cut from it, and so isn't independent of that hybrid's."], "members": [{"member": "MoCl₅", "r²SCAN+rVV10": 0.69, "CCSD(T) on a cluster": 0.79, "HSE06-D3(BJ)": 0.7, "rev-vdW-DF2": 0.64, "RPBE": 1.1, "ωB97M-V on a cluster": 0.75}, {"member": "MoO₂Cl₂", "r²SCAN+rVV10": 1.01, "CCSD(T) on a cluster": 1.05, "HSE06-D3(BJ)": 1.05, "rev-vdW-DF2": 0.93, "RPBE": 1.53, "ωB97M-V on a cluster": 1.05}], "agreement": {"margin": 0.03, "all methods but CCSD(T) on a cluster and RPBE and ωB97M-V on a cluster": {"on_each_member's_sign": {"agree": 2, "disagree": 0}, "on_each_pair's_order": {"agree": 1, "disagree": 0}}, "all methods": {"on_each_member's_sign": {"agree": 2, "disagree": 0}, "on_each_pair's_order": {"agree": 1, "disagree": 0}}, "HSE06-D3(BJ) against r²SCAN+rVV10": {"on_each_member's_sign": {"agree": 2, "disagree": 0}, "on_each_pair's_order": {"agree": 1, "disagree": 0}, "mean_difference": 0.025, "mean_absolute_difference_as_percent_of_the_mean_size": 2.9, "mean_absolute_difference_in_changes_between_members_as_percent_of_their_mean_size": 9.4}, "rev-vdW-DF2 against r²SCAN+rVV10": {"on_each_member's_sign": {"agree": 2, "disagree": 0}, "on_each_pair's_order": {"agree": 1, "disagree": 0}, "mean_difference": -0.065, "mean_absolute_difference_as_percent_of_the_mean_size": 7.6, "mean_absolute_difference_in_changes_between_members_as_percent_of_their_mean_size": 9.4}, "CCSD(T) on a cluster against r²SCAN+rVV10": {"on_each_member's_sign": {"agree": 2, "disagree": 0}, "on_each_pair's_order": {"agree": 1, "disagree": 0}, "mean_difference": 0.07, "mean_absolute_difference_as_percent_of_the_mean_size": 8.2, "mean_absolute_difference_in_changes_between_members_as_percent_of_their_mean_size": 18.8}, "RPBE against r²SCAN+rVV10": {"on_each_member's_sign": {"agree": 2, "disagree": 0}, "on_each_pair's_order": {"agree": 1, "disagree": 0}, "mean_difference": 0.465, "mean_absolute_difference_as_percent_of_the_mean_size": 54.7, "mean_absolute_difference_in_changes_between_members_as_percent_of_their_mean_size": 34.4}, "ωB97M-V on a cluster against r²SCAN+rVV10": {"on_each_member's_sign": {"agree": 2, "disagree": 0}, "on_each_pair's_order": {"agree": 1, "disagree": 0}, "mean_difference": 0.05, "mean_absolute_difference_as_percent_of_the_mean_size": 5.9, "mean_absolute_difference_in_changes_between_members_as_percent_of_their_mean_size": 6.3}}}, {"quantity": "the saddle's energy from the gas, in eV", "methods_and_checks": ["Plane-wave PAW DFT on slabs in the DFT code, with no zero-point terms. A learned potential proposed the structures, r²SCAN+rVV10 converged them, and any other method is a single point on those. This sort of step hasn't been checked against measurements. Where 17 of our saddles' energies from the gas were set against experiments, mostly for small molecules on silicon and metals, r²SCAN+rVV10 was off by 0.38 eV on average (70% of their mean size), and too low in 16. On the same structures the error was 0.30 eV (55%) in rev-vdW-DF2, 0.28 eV (51%) in RPBE. RPBE has no dispersion term, so can put a state that dispersion binds, as it does a large adsorbed molecule, far too high. The methods' agreement is therefore also counted without it. A value “on a cluster” is a hybrid's on the slab, corrected to the named method on a cluster that is cut from it, and so isn't independent of that hybrid's."], "members": [{"member": "MoCl₅", "r²SCAN+rVV10": -0.05, "CCSD(T) on a cluster": -0.17, "HSE06-D3(BJ)": -0.3, "rev-vdW-DF2": -0.08, "RPBE": 1.1, "ωB97M-V on a cluster": -0.16}, {"member": "MoO₂Cl₂", "r²SCAN+rVV10": 0.57, "HSE06-D3(BJ)": 0.31, "rev-vdW-DF2": 0.55, "RPBE": 1.53, "ωB97M-V on a cluster": 0.45}], "agreement": {"margin": 0.03, "all methods but CCSD(T) on a cluster and RPBE and ωB97M-V on a cluster": {"on_each_member's_sign": {"agree": 2, "disagree": 0}, "on_each_pair's_order": {"agree": 1, "disagree": 0}}, "all methods": {"on_each_member's_sign": {"agree": 1, "disagree": 1}, "on_each_pair's_order": {"agree": 1, "disagree": 0}}, "HSE06-D3(BJ) against r²SCAN+rVV10": {"on_each_member's_sign": {"agree": 2, "disagree": 0}, "on_each_pair's_order": {"agree": 1, "disagree": 0}, "mean_difference": -0.255, "mean_absolute_difference_as_percent_of_the_mean_size": 82.3, "mean_absolute_difference_in_changes_between_members_as_percent_of_their_mean_size": 1.6}, "rev-vdW-DF2 against r²SCAN+rVV10": {"on_each_member's_sign": {"agree": 2, "disagree": 0}, "on_each_pair's_order": {"agree": 1, "disagree": 0}, "mean_difference": -0.025, "mean_absolute_difference_as_percent_of_the_mean_size": 8.1, "mean_absolute_difference_in_changes_between_members_as_percent_of_their_mean_size": 1.6}, "RPBE against r²SCAN+rVV10": {"on_each_member's_sign": {"agree": 1, "disagree": 1}, "on_each_pair's_order": {"agree": 1, "disagree": 0}, "mean_difference": 1.06, "mean_absolute_difference_as_percent_of_the_mean_size": 340.3, "mean_absolute_difference_in_changes_between_members_as_percent_of_their_mean_size": 30.6}, "ωB97M-V on a cluster against r²SCAN+rVV10": {"on_each_member's_sign": {"agree": 2, "disagree": 0}, "on_each_pair's_order": {"agree": 1, "disagree": 0}, "mean_difference": -0.115, "mean_absolute_difference_as_percent_of_the_mean_size": 37.1, "mean_absolute_difference_in_changes_between_members_as_percent_of_their_mean_size": 1.6}}}, {"quantity": "the adsorption energy, in eV", "methods_and_checks": ["Plane-wave PAW DFT on slabs in the DFT code, with no zero-point terms. A learned potential proposed the structures, r²SCAN+rVV10 converged them, and any other method is a single point on those. This sort of step hasn't been checked against measurements. Where 17 of our saddles' energies from the gas were set against experiments, mostly for small molecules on silicon and metals, r²SCAN+rVV10 was off by 0.38 eV on average (70% of their mean size), and too low in 16. On the same structures the error was 0.30 eV (55%) in rev-vdW-DF2, 0.28 eV (51%) in RPBE. RPBE has no dispersion term, so can put a state that dispersion binds, as it does a large adsorbed molecule, far too high. The methods' agreement is therefore also counted without it. A value “on a cluster” is a hybrid's on the slab, corrected to the named method on a cluster that is cut from it, and so isn't independent of that hybrid's."], "members": [{"member": "MoCl₅", "r²SCAN+rVV10": -0.74, "CCSD(T) on a cluster": -0.96, "HSE06-D3(BJ)": -1.0, "rev-vdW-DF2": -0.72, "RPBE": 0.5, "ωB97M-V on a cluster": -0.92}, {"member": "MoO₂Cl₂", "r²SCAN+rVV10": -0.44, "HSE06-D3(BJ)": -0.64, "rev-vdW-DF2": -0.38, "RPBE": 0.42, "ωB97M-V on a cluster": -0.6}], "agreement": {"margin": 0.03, "all methods but CCSD(T) on a cluster and RPBE and ωB97M-V on a cluster": {"on_each_member's_sign": {"agree": 2, "disagree": 0}, "on_each_pair's_order": {"agree": 1, "disagree": 0}}, "all methods": {"on_each_member's_sign": {"agree": 0, "disagree": 2}, "on_each_pair's_order": {"agree": 0, "disagree": 1}}, "HSE06-D3(BJ) against r²SCAN+rVV10": {"on_each_member's_sign": {"agree": 2, "disagree": 0}, "on_each_pair's_order": {"agree": 1, "disagree": 0}, "mean_difference": -0.23, "mean_absolute_difference_as_percent_of_the_mean_size": 39.0, "mean_absolute_difference_in_changes_between_members_as_percent_of_their_mean_size": 20.0}, "rev-vdW-DF2 against r²SCAN+rVV10": {"on_each_member's_sign": {"agree": 2, "disagree": 0}, "on_each_pair's_order": {"agree": 1, "disagree": 0}, "mean_difference": 0.04, "mean_absolute_difference_as_percent_of_the_mean_size": 6.8, "mean_absolute_difference_in_changes_between_members_as_percent_of_their_mean_size": 13.3}, "RPBE against r²SCAN+rVV10": {"on_each_member's_sign": {"agree": 0, "disagree": 2}, "on_each_pair's_order": {"agree": 0, "disagree": 1}, "mean_difference": 1.05, "mean_absolute_difference_as_percent_of_the_mean_size": 178.0, "mean_absolute_difference_in_changes_between_members_as_percent_of_their_mean_size": 126.7}, "ωB97M-V on a cluster against r²SCAN+rVV10": {"on_each_member's_sign": {"agree": 2, "disagree": 0}, "on_each_pair's_order": {"agree": 1, "disagree": 0}, "mean_difference": -0.17, "mean_absolute_difference_as_percent_of_the_mean_size": 28.8, "mean_absolute_difference_in_changes_between_members_as_percent_of_their_mean_size": 6.7}}}, {"quantity": "the reaction energy, in eV", "methods_and_checks": ["Plane-wave PAW DFT on slabs in the DFT code, with no zero-point terms. A learned potential proposed the structures, r²SCAN+rVV10 converged them, and any other method is a single point on those. This sort of step hasn't been checked against measurements. Where 17 of our saddles' energies from the gas were set against experiments, mostly for small molecules on silicon and metals, r²SCAN+rVV10 was off by 0.38 eV on average (70% of their mean size), and too low in 16. On the same structures the error was 0.30 eV (55%) in rev-vdW-DF2, 0.28 eV (51%) in RPBE. RPBE has no dispersion term, so can put a state that dispersion binds, as it does a large adsorbed molecule, far too high. The methods' agreement is therefore also counted without it. A value “on a cluster” is a hybrid's on the slab, corrected to the named method on a cluster that is cut from it, and so isn't independent of that hybrid's."], "members": [{"member": "MoCl₅", "r²SCAN+rVV10": -0.17, "CCSD(T) on a cluster": -0.39, "HSE06-D3(BJ)": -0.37, "rev-vdW-DF2": -0.14, "RPBE": -0.16, "ωB97M-V on a cluster": -0.49}, {"member": "MoO₂Cl₂", "r²SCAN+rVV10": 0.55, "HSE06-D3(BJ)": 0.41, "rev-vdW-DF2": 0.5, "RPBE": 0.57, "ωB97M-V on a cluster": 0.31}], "agreement": {"margin": 0.03, "all methods but CCSD(T) on a cluster and RPBE and ωB97M-V on a cluster": {"on_each_member's_sign": {"agree": 2, "disagree": 0}, "on_each_pair's_order": {"agree": 1, "disagree": 0}}, "all methods": {"on_each_member's_sign": {"agree": 2, "disagree": 0}, "on_each_pair's_order": {"agree": 1, "disagree": 0}}, "HSE06-D3(BJ) against r²SCAN+rVV10": {"on_each_member's_sign": {"agree": 2, "disagree": 0}, "on_each_pair's_order": {"agree": 1, "disagree": 0}, "mean_difference": -0.17, "mean_absolute_difference_as_percent_of_the_mean_size": 47.2, "mean_absolute_difference_in_changes_between_members_as_percent_of_their_mean_size": 8.3}, "rev-vdW-DF2 against r²SCAN+rVV10": {"on_each_member's_sign": {"agree": 2, "disagree": 0}, "on_each_pair's_order": {"agree": 1, "disagree": 0}, "mean_difference": -0.01, "mean_absolute_difference_as_percent_of_the_mean_size": 11.1, "mean_absolute_difference_in_changes_between_members_as_percent_of_their_mean_size": 11.1}, "RPBE against r²SCAN+rVV10": {"on_each_member's_sign": {"agree": 2, "disagree": 0}, "on_each_pair's_order": {"agree": 1, "disagree": 0}, "mean_difference": 0.015, "mean_absolute_difference_as_percent_of_the_mean_size": 4.2, "mean_absolute_difference_in_changes_between_members_as_percent_of_their_mean_size": 1.4}, "ωB97M-V on a cluster against r²SCAN+rVV10": {"on_each_member's_sign": {"agree": 2, "disagree": 0}, "on_each_pair's_order": {"agree": 1, "disagree": 0}, "mean_difference": -0.28, "mean_absolute_difference_as_percent_of_the_mean_size": 77.8, "mean_absolute_difference_in_changes_between_members_as_percent_of_their_mean_size": 11.1}}}]}